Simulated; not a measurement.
{"formula": "CaMn2Ge2", "space_group": "I4/mmm", "property": "vacancy", "of": {"defect": "Ge vacancy", "charge": 0}, "method": {"name": "r²SCAN supercell, relaxed in a fixed cell", "program": "dft", "known_error": "In 25 pure metals the vacancy's energy was 0.3 eV from the measured one on average and up to 1.1 eV off; no alloy or metallic compound was checked, and of magnetic compounds only two oxides, whose O vacancies were 0.3 and 0.9 eV too high."}, "notes": ["It is in an antiferromagnetic supercell of 50 atoms that repeats every 9.4 Å.", "In the compound the chemical potential of Ge is at most its element's, and wherever it is lower, the vacancy costs less by as much.", "The remaining notes are on the crystal's structure and ground state.", "r²SCAN can give a metal moments that are too large, or that the real one lacks, and can choose the wrong order.", "r²SCAN's large moments on Mn made several metals' volumes over 5% too large in our tests."], "values": {"formation_energy_with_its_atom_put_in_its_element_eV": 2.02, "the_same_with_no_atom_moved_eV": 2.23, "element_as": "Ge (space group Fd-3m)", "change_of_net_moment_muB": 0.0}, "structure": {"cell": {"a": 4.19, "c": 10.767}, "sites": [["Ca", "2a", 0, 0, 0], ["Mn", "4d", 0, 0.5, 0.25], ["Ge", "4e", 0, 0, 0.3826]], "relaxed_in": "r²SCAN", "starting_structure": "a measured one from the Crystallography Open Database"}, "ground_state": {"method": "r²SCAN", "program": "dft", "energy_above_hull_meV_per_atom": 0, "magnetic_order": "antiferromagnetic"}, "notes_on_the_results": {"notes": ["Relaxing moves the nearest atoms: 1 Ge by 0.12 Å inwards; 4 Mn by 0.12 Å inwards.", "A learned potential (PET-OMat) gave DFT its first guess, and found no other low minimum by pushing the atoms around this vacancy."]}, "run_times": {"this_property": ["The learned potential PET-OMat, relaxations of a supercell with a vacancy (49 atoms, 1 defect position): 25 s on 16 vCPUs (AMD EPYC).", "r²SCAN relaxation in a fixed cell, 2 runs (18 k-points, spin-polarised, 4 steps): 92 s (50 atoms) and 1.8 min (49 atoms) on 16 vCPUs (AMD EPYC).", "r²SCAN single point (5 atoms, 1,680 k-points, spin-polarised): 27 s on 16 vCPUs (AMD EPYC).", "r²SCAN single point (5 atoms, 180 k-points, spin-polarised): 23 s on 4 vCPUs (Intel Xeon).", "r²SCAN single point, 2 runs (49 atoms, spin-polarised): 80 s (18 k-points) and 9.0 min (168 k-points) on 16 vCPUs (AMD EPYC).", "Together these used 3.9 vCPU-hours.", "Its runs, timed or not, include those on the perfect crystal, but not any shared ones behind its element's energy."]}}